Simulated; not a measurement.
{"formula": "Al2Mo3O12", "space_group": "Pbcn", "property": "relaxed structure and formation energy", "method": {"name": "r²SCAN", "program": "dft", "known_error": "On oxides and halides in our tests, it missed measured formation enthalpies by 0.07 eV per atom and volumes by 1% on average. Its competing phases and elements may have used one too. Put on one zero, their energies agreed within 0.13 meV per atom in nine of ten, but about one magnetic run in fifty ended in another state."}, "notes": ["A learned potential took the relaxation's first steps, and DFT finished it. No distortion of lower symmetry was looked for, except any that an order of spins or orbitals brings, so the crystal may be unstable against one.", "The hull is built from a list of measured and predicted phases of these elements, in the same method. Most of those were relaxed by a learned potential and then loosely by DFT, which in a few left the potential's cell as it was.", "In our tests the cohesive energies of 22 transition metals missed by 0.4 eV per atom on average, and a compound carries its elements' errors in proportion.", "A label such as Mo1 counts that element's sites, in the structure's order.", "The formation energy is relative to fcc Al, bcc Mo and O₂ molecules.", "Our list of phases has no other structure of this formula, so none was compared.", "In a wide-gap oxide of Ti, V, Nb, Ta, Mo or W, the gap in r²SCAN is typically 0 to 15% below the measured edge of absorption, by our tests."], "values": {"formation_energy_eV_per_atom": -2.462, "energy_above_hull_meV_per_atom": 0, "cohesive_energy_eV_per_atom": 5.88, "band_gap_eV": 4.22, "gap_is_direct": false, "least_direct_gap_eV": 4.27, "density_g_per_cm3": 3.42, "volume_Å3_per_atom": 15.23, "magnetic_order": "none", "dimensions_of_bonding": 3, "is_polar": false, "nearest_neighbours_Å": {"Mo–O": 1.76, "Al–O": 1.87}, "neighbours": {"Al": "6 O at 1.87 to 1.91 Å [AlO₆ octahedron]", "Mo1 and Mo2": "4 O at 1.76 Å [MoO₄ tetrahedron]", "O1, O2, O3, O4, O5 and O6": "1 Mo at 1.76 Å and 1 Al at 1.87 to 1.91 Å (Mo–O–Al 140 to 175°)"}, "shortest_distances_of_other_pairs_Å": {"Al–Mo": 3.43}, "lowest_mixture_of_other_formulas": [{"formula": "MoO3", "space_group": "P2_1/c", "share_of_atoms": 0.706, "formation_energy_eV_per_atom": -2.069, "structure_is_from": "the Materials Project"}, {"formula": "Al2O3", "space_group": "R-3c", "share_of_atoms": 0.294, "formation_energy_eV_per_atom": -3.308, "structure_is_from": "the Materials Project"}], "energy_above_that_mixture_meV_per_atom": -28}, "structure": {"cell": {"a": 12.541, "b": 9.048, "c": 9.13}, "sites": [["Al", "8d", 0.1195, 0.2502, 0.0356], ["Mo", "4c", 0, 0.5242, 0.25], ["Mo", "8d", 0.1452, 0.1019, 0.3799], ["O", "8d", 0.0208, 0.1796, 0.4239], ["O", "8d", 0.0628, 0.3652, 0.8825], ["O", "8d", 0.0965, 0.4102, 0.1667], ["O", "8d", 0.1401, 0.0906, 0.9069], ["O", "8d", 0.1722, 0.1365, 0.1935], ["O", "8d", 0.2439, 0.1802, 0.4929]], "relaxed_in": "r²SCAN", "before_relaxation": {"source": "a calculated one from the Materials Project", "space_group": "Pbcn", "cell": {"a": 12.497, "b": 9.021, "c": 9.103}, "sites": [["Al", "8d", 0.1199, 0.25, 0.0356], ["Mo", "4c", 0, 0.5247, 0.25], ["Mo", "8d", 0.1451, 0.102, 0.3802], ["O", "8d", 0.0202, 0.1792, 0.4241], ["O", "8d", 0.0636, 0.3645, 0.882], ["O", "8d", 0.0962, 0.4105, 0.1657], ["O", "8d", 0.1408, 0.0908, 0.9071], ["O", "8d", 0.1724, 0.1369, 0.1937], ["O", "8d", 0.2434, 0.1805, 0.4937]]}}, "notes_on_the_results": {"notes": ["Through its 6 O, Al shares corners with 6 Mo. Through its 4 O, each Mo shares corners with 4 Al.", "The MoO₃ in the mixture lies 28 meV per atom below a measured form, which is in space group Pnma (COD 9014987).", "The relaxed crystal is itself among the listed phases, one from the Materials Project, and the Materials Project or the COD lists a sample in its space group.", "No moments survive from a start with parallel spins.", "The band gap is indirect, from Γ to a point near k = (0, 0.39, 0). At their nearest, the two edges' k-points lie 0.27 Å⁻¹ apart. The least direct gap lies at a point near k = (0, 0.17, 0). Here k is in the reciprocal axes of the conventional cell."]}, "run_times": {"relaxation_and_ground_state": ["The learned potential PET-MAD, first guess at the structure, which DFT may not use (68 atoms): 10 s on 4 vCPUs (AMD EPYC).", "r²SCAN single point, 2 runs (68 atoms): 16 s (8 k-points, spin-polarised) and 21 s (36 k-points) on 16 vCPUs (AMD EPYC).", "r²SCAN relaxation (68 atoms, 8 k-points, 5 steps): 19 s on 16 vCPUs (AMD EPYC).", "r²SCAN single point with band energies, 3 runs (68 atoms, 8 k-points): from 13 s (bands at 7 k-points) to 41 s (bands at 48 k-points) on 16 vCPUs (AMD EPYC), summing to 75 s.", "Together these used 36 vCPU-minutes."]}}